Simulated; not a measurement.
{"formula": "ScCrCl6", "space_group": "C2", "property": "one free layer's structure and bands, and the energy to peel it off the crystal", "method": {"name": "r²SCAN+U+rVV10 (U = 1 eV on Cr), with HSE06 for the gap that is marked so", "program": "dft", "known_error": "Layers with moments or a Hubbard U are all but untested against measurement, and in our tests of r²SCAN+rVV10 on others its exfoliation energies lay within the wide scatter of measurements for three crystals and 35% under the one measurement for a fourth, the gaps of 11 monolayers were on average a fifth narrower than tunnelling spectra give on a substrate (which itself narrows them), and the ionisation energies of three dichalcogenides were within 0.15 eV of the usual values on a substrate, so that with the narrow gaps their affinities came out 0.4 to 0.6 eV too large, while wide-gap BN's ionisation energy was 1.5 eV too small. Those tests were all without HSE06."}, "notes": ["The layer's gap and levels depend on the Hubbard U, and on the program: in our tests on three such layers, two programs' gaps differed by 0.03 to 0.5 eV.", "The layer's values leave out spin–orbit coupling.", "The free layer keeps the order of spins that it has within the crystal, and no other was tried.", "The shortest contact between the crystal's layers is Cl–Cl.", "The layer was relaxed with about 14 Å of vacuum between its images, keeping its symmetry, and wasn't tested for distortions or unstable vibrations. Its cell is converged to about 0.3% by its stress, with any steps made between relaxations in fixed cells.", "The space group and the ground state are the bulk crystal's, as are the sizes of the errors in the later notes, though their warnings about the method hold for the layer too.", "The remaining notes are on the crystal's structure and ground state.", "In our tests on five chlorides and bromides, the gap in r²SCAN with a U was up to 1.5 eV too narrow.", "r²SCAN+U+rVV10 can choose the wrong magnetic order, or give one to a crystal that really has none."], "caution": "Some of these results are doubtful; see the notes after them.", "values": {"exfoliation_energy_meV_per_Å2": 11.8, "exfoliation_energy_meV_per_atom": 48, "layer_band_gap_eV": 3.02, "layer_gap_is_direct": true, "layer_valence_top_at": "K", "layer_conduction_bottom_at": "K", "layer_band_gap_hse06_eV": 4.25, "layer_ionisation_energy_eV": 8.03, "layer_electron_affinity_eV": 5.01, "layer_magnetic_order": "ferromagnetic", "layer_net_moment_μB_per_formula_unit": 3.0, "layer_thickness_between_outermost_nuclei_Å": 2.75, "layer_strain_when_freed_percent": {"least": 0.1, "greatest": 0.2}, "layer_spacing_in_the_crystal_Å": 5.83, "shortest_contact_between_layers_Å": 3.61}, "structure": {"free_layer": {"layer_group_in_its_standard_setting": "p312", "cell": {"a": 6.167, "b": 6.167, "gamma": 120.0}, "columns": ["element", "x", "y", "height_Å", "moment_within_its_sphere_μB"], "atoms": [["Sc", 0.3333, 0.6667, 0.0, 0.01], ["Cr", 0.0, 0.0, 0.0, 2.74], ["Cl", 0.0139, 0.6963, -1.376, -0.01], ["Cl", 0.3037, 0.3177, -1.376, -0.01], ["Cl", 0.6823, 0.9861, -1.376, -0.01], ["Cl", 0.0139, 0.3177, 1.376, -0.01], ["Cl", 0.3037, 0.9861, 1.376, -0.01], ["Cl", 0.6823, 0.6963, 1.376, -0.01]], "relaxed_in": "r²SCAN+U+rVV10 (U = 1 eV on Cr)"}, "bulk_crystal": {"cell": {"a": 6.162, "b": 10.659, "c": 6.172, "beta": 109.11}, "sites": [["Sc", "2a", 0, 0, 0], ["Cr", "2a", 0, 0.3329, 0], ["Cl", "4c", 0.2224, 0.1741, 0.2378], ["Cl", "4c", 0.2357, 0.3387, 0.7668], ["Cl", "4c", 0.2416, 0.486, 0.2353]], "relaxed_in": "r²SCAN+U+rVV10 (U = 1 eV on Cr)", "starting_structure": "a calculated one from the Open Quantum Materials Database"}}, "ground_state": {"method": "r²SCAN+U+rVV10", "program": "dft", "energy_above_hull_meV_per_atom": 9, "magnetic_order": "ferromagnetic", "kind_of_order_is_decided_in_this_method": false}, "notes_on_the_results": {"notes": ["Where the edges lie is less sure than the gap, since other valleys may come close.", "In HSE06, by the DFT code, at the same positions and without spin–orbit coupling, the layer's gap is 4.25 eV. The crystal's gap in HSE06 is 4.01 eV.", "The remaining notes are on the crystal's structure and ground state.", "The magnetic order is undecided, since the lowest states are too close to rank with confidence.", "The gap depends on the order: in r²SCAN+U+rVV10 and on the same k-points, another state, with opposed spins and no net moment, has a gap that is 0.18 eV wider."]}, "run_times": {"this_property": ["r²SCAN+U+rVV10 single point, 6 runs (8 atoms, spin-polarised): from 13 s to 19 s (both of those: 80 k-points) on 4 vCPUs, summing to 90 s.", "r²SCAN+U+rVV10 single point, 3 runs (8 atoms, 80 k-points, spin-polarised): 8 to 10 s each on 16 vCPUs (AMD EPYC), summing to 27 s.", "r²SCAN+U+rVV10 relaxation in a fixed cell, 4 runs (8 atoms, 16 k-points, spin-polarised, cell with vacuum, 4 steps): 12 to 17 s each on 16 vCPUs, summing to 55 s.", "r²SCAN+U+rVV10 single point with band energies (8 atoms, 16 k-points, bands at 18 k-points, spin-polarised, cell with vacuum): 9 s on 16 vCPUs (AMD EPYC).", "r²SCAN+U+rVV10 single point with band energies (8 atoms, 16 k-points, bands at 14 k-points, spin-polarised, cell with vacuum): 27 s on 4 vCPUs (Intel Xeon).", "HSE06 single point with band energies, 2 runs (8 atoms, spin-polarised): 22 s (12 k-points, bands at 1 k-point, cell with vacuum) and 25 s (36 k-points, bands at 6 k-points) on 16 vCPUs.", "Together these used 45 vCPU-minutes."]}}